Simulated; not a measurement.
{"formula": "Cs2RbPdO2", "space_group": "Pnnm", "property": "refractive index and optical absorption", "method": {"name": "r²SCAN+rVV10 by independent particles, moved to HSE06's gap, without excitons, local fields, phonons or spin–orbit coupling", "program": "dft", "known_error": "We have no test on magnets, and in our tests on 54 other crystals with direct gaps over 1.2 eV, it missed the refractive index measured below the gap by 3% on average."}, "notes": ["The onsets share the error of HSE06's gap. In our one test on a magnet of a 4d or 5d metal HSE06's gap was about 2 eV wider than the measured one, and in 44 magnetic insulators of 3d metals it missed by 0.7 eV on average.", "The remaining notes are on the crystal's structure and ground state.", "Without a U, the gap in r²SCAN+rVV10 of a compound with moments on an open d shell can be several times too narrow.", "r²SCAN+rVV10 can choose the wrong magnetic order, or give one to a crystal that really has none."], "caution": "Some of these results are doubtful; see the notes after them.", "structure": {"cell": {"a": 6.235, "b": 11.362, "c": 4.507}, "sites": [["Cs", "4g", 0.3899, 0.2368, 0], ["Rb", "2a", 0, 0, 0], ["Pd", "2c", 0, 0.5, 0], ["O", "4g", 0.2515, 0.6016, 0]], "relaxed_in": "r²SCAN+rVV10", "starting_structure": "a calculated one from the Alexandria database"}, "values": {"refractive_index_at_long_wavelengths": 2.02, "electronic_permittivity": 4.09, "refractive_index_at_589_nm": 1.9, "refractive_index_at_589_nm_by_polarisation": {"along a": 1.74, "along b": 2.07, "along c": 1.88}, "birefringence_at_long_wavelengths": 0.07, "birefringence_at_589_nm": 0.342, "abbe_number": null, "onset_of_direct_absorption_at_1_per_μm_eV": 1.85, "onset_above_band_gap_eV": 0.1, "onset_of_direct_absorption_at_10_per_μm_eV": 1.87, "direct_absorption_at_589_nm_per_μm": 0.04, "efficiency_of_an_ideal_solar_cell_0.5_μm_thick_by_direct_absorption_percent": 12.0}, "ground_state": {"method": "r²SCAN+rVV10", "program": "dft", "energy_above_hull_meV_per_atom": 77, "magnetic_order": "antiferromagnetic"}, "notes_on_the_results": {"notes": ["Every transition is moved up by 1.50 eV, which makes the least direct gap 1.85 eV, as in HSE06. The band gap in HSE06 is 1.74 eV, and without phonons nothing is absorbed between the two.", "The transition across r²SCAN+rVV10's least direct gap is forbidden or nearly so: its Kane energy 2|p|²/m is under 0.01 eV. The first transition at that point whose mean Kane energy is 1 eV or more lies 1.98 eV higher. But absorption is strong just above that gap, so the transition across the least direct gap doesn't describe the edge.", "Up to 9 eV, the mean ε₂, smoothed by 0.1 eV, has 5 peaks, of which the lowest in energy and the most prominent are 1.9 at 1.9 eV, 6.0 at 3.8 eV, 3.5 at 4.4 eV and 2.8 at 8.0 eV.", "Light of 589 nm lies above the direct gap, so the index there is the real part of a complex one, which we haven't tested and which can change fast with the wavelength. The mean index doesn't rise from 656 nm to 486, where it is 2.66 and 2.11, so it has no Abbe number.", "The mean indices, the absorption, its onsets and the efficiency are from n and k averaged over the three principal polarisations, whose permittivities are the eigenvalues of the complex tensor. The electronic permittivity is the mean of those eigenvalues in the static limit, and so needn't be the mean index squared. At 589 nm the three polarisations have indices of 1.72, 1.90 and 2.07, and coefficients 4πk/λ of under 0.01, 0.02 and 0.09 per μm. The calculated state has less symmetry than the space group, so the principal polarisations aren't those that the space group singles out, and this spectrum is that of one domain. Where the polarisations differ much, a real film or powder can be far from their mean, depending on its grains' size and orientation.", "Sunlight (AM1.5G) offers 21.3 mA/cm² above the band gap of 1.74 eV, of which a film 500 nm thick on a mirror, with no reflection at its front, absorbs 9.2 by direct transitions. With only the radiative loss of a perfect absorber with that gap, a film's efficiency would be 12.0%. That is as uncertain as the absorption near the edge.", "The shift exceeds the gap that it corrects, so the strength of the absorption near the edge is uncertain. Where that absorption is strong, the index is uncertain too, even at long wavelengths. A first run for the transitions at the least direct gap, which isn't listed, settled in another electronic state. It was repeated from the ground state's saved density, and its time includes finding that density again. That density is from an SCF without the optical output, with a smearing of 0.05 eV, starting moments of up to 0.80 μB (the ground state's reach 0.45) and the setting algorithm: direct_min, after 3 other starts had missed the state. The listed iterations are the optical run's alone. In a magnet one shift for all transitions is crude, and those within an ion's own shell, which colour many such crystals, are missing.", "The order of its spins splits polarisations that the given structure makes alike, so the spread of the onsets is unsure, and the birefringence may owe something to that order.", "HSE06 can hold up moments and open a false gap in a compound of a 4d or 5d metal that is really a metal, as many ruthenates and molybdates are."]}, "run_times": {"this_property": ["HSE06 single point with band energies (24 atoms, 16 k-points, bands at 6 k-points, spin-polarised): 48 s on 32 vCPUs (AMD EPYC).", "r²SCAN+rVV10 single point with independent-particle optics (24 atoms, 144 k-points, 72-point k-mesh for the optics, 249 bands, k·p interpolation between the k-points, spin-polarised): 4.6 min on 16 vCPUs (Intel Xeon).", "r²SCAN+rVV10 single point with independent-particle optics (24 atoms, 144 k-points, 1 k-point for the optics, 51 empty bands, spin-polarised): 30 min on 16 vCPUs (Intel Xeon).", "Together these used 9.6 vCPU-hours."]}}